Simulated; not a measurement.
{"subject": "A step of wet etching: the Si–N bond of Si(NHSiH₃)₂F–NHSiH₃, attacked in water by HF with acetic acid, with 3 further water molecules", "context": "The cluster is a free molecule that stands for one site of silicon nitride, with no lattice to hold it. The etchant is met in HF diluted with acetic acid. Clusters and etchants are crossed systematically, so this needn't be a workable etch, and one step's rate isn't a film's etch rate.", "cluster_smiles": "F[Si:1](N[SiH3])(N[SiH3])[NH:2][SiH3]", "etchant_smiles": "[FH:3].CC(O)=O", "numbered_atoms": "1 is the centre, 2 leaves it, and 3 or an atom like it attacks. Protons on N, O, S and halogens are free to move, so the names are of the starting forms.", "total_charge": 0, "method": {"search": "A learned potential (OrbMol-v2), with a correction for the solvent that we fitted to DFT, searched at random for the complexes, intermediates and saddles, with protons passing directly or by way of the other molecules. It kept only paths on which the named etchant breaks the named bond, though a water may bind the centre too, and which leave the cluster's other bonds whole. So an attack by another of the molecules, on another bond or on a capping group may be faster. Most of that search ran on a quicker network that we taught to copy the potential, which then refined the lowest. All structures are closed shells, so no path by way of radicals, or of the solid's own electrons and holes, was searched.", "structures_and_vibrations": "B3LYP-D4 in PySCF, in a C-PCM continuum of water with SMD's radii (but at least 2 Å for metals), then converged the lowest candidates, followed each saddle downhill to both its ends by relaxations in short steps, and gave the vibrations, by differences of its forces. Its basis is def2-SVP on H to F, and def2-TZVP on heavier atoms without the main groups' f functions, with diffuse functions on N, chalcogens and halogens. Every structure, vibration and energy here is from DFT or beyond. ", "energies": "Final energies are single points by PySCF, in the def2-TZVPD basis with density fitting, in SMD's continuum of water at 25 °C, with SMD18's radii for Br and I and at least 2 Å for each metal. Elements past Kr have def2's scalar-relativistic core potentials, and there is no other relativity, no spin–orbit coupling and no counterpoise correction. The second continuum is C-PCM, with 1.2 times the van der Waals radii (1.32 Å for H, and at least 2.4 Å for metals) and no surface tensions. The values in a vacuum are on the same structures. There most ions with two or more negative charges don't bind their last electrons, which only the basis holds in. CCSD(T) is a composite estimate of its basis limit in a vacuum, with ωB97M-V's solvation energy added: Hartree–Fock in quadruple zeta, MP2's correlation extrapolated from triple and quadruple zeta (both by PySCF), and Psi4's DLPNO-CCSD(T) less its local MP2 in triple zeta, with its normal cut-offs, but for a tight one on pairs and looser ones on triples. The bases are jun-cc-pV(n+d)Z for H, B to F and Al to Cl, cc-pwCVnZ for the d block, and aug-cc-pwCVnZ less its highest diffuse shell for the heavier p block, with core potentials from Cu on. The d block's outer cores and the heavier p block's d shells are correlated, and other cores are frozen. On 14 small reactions of ours, the local approximation was 0.014 eV (0.6% of their mean size) from canonical CCSD(T) on average, and at most 0.04 eV (3%), and bound every complex a little too weakly.", "charges_and_bond_orders": "Charges, Wiberg's bond orders (both in intrinsic atomic orbitals) and frontier levels are ωB97M-V's in SMD. Atoms are numbered by their lines in that point's own structure, and angles are in degrees.", "free_energies": "A free energy adds to each method's energy the zero-point and thermal terms of a rigid rotor and harmonic oscillator, with Grimme's free-rotor entropy for soft modes, at 1 mol/L. Each state is the lowest arrangement that was found for it, with no symmetry number or entropy of conformers, so values are for one bond. Changes of conformer and of hydrogen bonds, the moves of protons away from an intermediate's centre or within the reactants' and products' complexes, and a metal's uptake of water are all taken to be fast.", "barriers_and_rates": "The barrier is the largest rise in free energy along the path, from the separate reactants, their complex, or any intermediate that is reached before that rise's top. B3LYP-D4, with estimated thermal terms, judges which minima off the path are so reached. But where such a minimum seemed deep enough to raise the barrier, and its way in lay within about 30 kJ/mol of that top, ωB97M-V at 25 °C settles it for all methods. Every method's barrier is along the path that is lowest by ωB97M-V, which needn't be its own lowest. Rates are Eyring's, with no tunnelling or recrossing. The continuum is that of pure water at 25 °C at every temperature, which is a rough stand-in for a hot or concentrated bath, and its own entropy is counted in the energy. Bringing molecules together costs a gas's entropy here, so a barrier from the separate reactants probably grows too fast with temperature, by roughly 15 kJ/mol in 100 K, and these rates give no reliable activation energy."}, "known_errors": "These calculations missed their check against measurements, in every method. On 31 measured rates of molecules in water, ωB97M-V's barriers are 13 kJ/mol (17%) off on average, which is over a hundredfold in rate. It orders 49 of 53 clearly different pairs of molecules' rates rightly, but its differences are about as far off as the measured ones are large. Against 19 etch rates of Si, Ge and their compounds, each taken as one site's barrier, it's 27 kJ/mol (30%) off, and orders only 16 of 21 clear pairs rightly, so it doesn't predict selectivities. Its 22 activation energies are 30 kJ/mol (51%) too low on average. No molecule tested an oxidation, fluoride's attack on Si, or any bond of Si or Ge but Si–O, and nothing tested HfO₂, ZrO₂, a low-k film or any III–V compound but AlN. For Si–N bonds, ωB97M-V's barriers are 38 kJ/mol (40%) too low on average against six etch rates of silicon nitride, and they wrongly make it faster than silica in dilute HF. In our own tests, three new searches in place of the one, with an earlier and less thorough way of following them up, moved 102 barriers by 4 kJ/mol (6%) on average, 13 of them by over 10, and by at most 26. Converging and vibrating the structures again in a triple-zeta basis on every atom moved 21 smaller cases' barriers by 1.2 kJ/mol (1.4%) on average, and by at most 4. The forces leave out the grid's response. Adding it, on a finer grid, moved 34 structures' free energies by 0.3 kJ/mol on average (0.4% of a typical barrier), and by at most 3.", "separate_reactants": {"about": "The zero of every level is the cluster alone at 1 mol/L, and the etchant together with its waters at 1 mol/L, each in the continuum. That leaves out the coming together of C₂H₄O₂ and HF from a dilute bath, whose free energy is +5 kJ/mol by ωB97M-V at 1 mol/L, from three waters round each.", "cluster": {"centre": "Si2", "centre's_charge": 1.86, "centre's_neighbours": [{"atoms": "Si2–N7", "group": "NH(Si), which leaves", "length_ang": 1.703, "bond_order": 0.79, "charge": -1.2, "hydrogen_bonds_accepted": 0}, {"atoms": "Si2–F1", "group": "F", "length_ang": 1.627, "bond_order": 0.61, "charge": -0.59, "hydrogen_bonds_accepted": 0, "angle_from_the_leaving_atom": 109}, {"atoms": "Si2–N3", "group": "NH(Si)", "length_ang": 1.703, "bond_order": 0.79, "charge": -1.2, "hydrogen_bonds_accepted": 0, "angle_from_the_leaving_atom": 111}, {"atoms": "Si2–N5", "group": "NH(Si)", "length_ang": 1.704, "bond_order": 0.79, "charge": -1.2, "hydrogen_bonds_accepted": 0, "angle_from_the_leaving_atom": 110}], "highest_filled_eV": -10.02, "lowest_empty_eV": 0.86}, "etchant_with_its_waters": {"molecules": "C₂H₄O₂ + HF + 3 H₂O", "highest_filled_eV": -10.749}}, "mechanism": "associative: the centre takes a new group, and the bond breaks afterwards", "lowest_path_found": [{"point": "the reactants' complex", "molecules": "Si₄H₁₂N₃F + C₂H₄O₂ + F⁻ + H₃O⁺ + 2 H₂O", "free_energy_at_25_C_kJ_per_mol": {"ωB97M-V": 30.9, "PBE0-D3(BJ)": 26.4, "r²SCAN-D4": 22.6, "LC-ωPBE-D3(BJ)": 29.7, "ωB97M-V in C-PCM": 41.9}, "energy_without_thermal_terms_by_ωB97M-V_kJ_per_mol": -34.1, "centre": "Si2", "centre's_charge": 1.84, "centre's_neighbours": [{"atoms": "Si2–N7", "group": "NH(Si), which leaves", "length_ang": 1.722, "bond_order": 0.74, "charge": -1.2, "hydrogen_bonds_accepted": 1}, {"atoms": "Si2–F1", "group": "F", "length_ang": 1.63, "bond_order": 0.6, "charge": -0.59, "hydrogen_bonds_accepted": 0, "angle_from_the_leaving_atom": 102}, {"atoms": "Si2–N3", "group": "NH(Si)", "length_ang": 1.699, "bond_order": 0.81, "charge": -1.19, "hydrogen_bonds_accepted": 0, "angle_from_the_leaving_atom": 116}, {"atoms": "Si2–N5", "group": "NH(Si)", "length_ang": 1.703, "bond_order": 0.82, "charge": -1.19, "hydrogen_bonds_accepted": 0, "angle_from_the_leaving_atom": 110}]}, {"point": "saddle 1", "what": "Between the two ends of its descents, Si2–F9 forms.", "unstable_mode_per_cm": "77i", "that_mode_mostly_changes": ["Si2–F9"], "free_energy_at_25_C_kJ_per_mol": {"ωB97M-V": 45.7, "PBE0-D3(BJ)": 47.9, "r²SCAN-D4": 37.0, "LC-ωPBE-D3(BJ)": 49.2, "ωB97M-V in C-PCM": 58.7}, "energy_without_thermal_terms_by_ωB97M-V_kJ_per_mol": -22.4, "centre": "Si2", "centre's_charge": 1.82, "centre's_neighbours": [{"atoms": "Si2–N7", "group": "NH(Si), which leaves", "length_ang": 1.735, "bond_order": 0.73, "charge": -1.17, "hydrogen_bonds_accepted": 1}, {"atoms": "Si2–F1", "group": "F", "length_ang": 1.658, "bond_order": 0.55, "charge": -0.59, "hydrogen_bonds_accepted": 0, "angle_from_the_leaving_atom": 98}, {"atoms": "Si2–N3", "group": "NH(Si)", "length_ang": 1.707, "bond_order": 0.79, "charge": -1.19, "hydrogen_bonds_accepted": 0, "angle_from_the_leaving_atom": 118}, {"atoms": "Si2–N5", "group": "NH(Si)", "length_ang": 1.71, "bond_order": 0.78, "charge": -1.19, "hydrogen_bonds_accepted": 0, "angle_from_the_leaving_atom": 117}, {"atoms": "Si2–F9", "group": "F", "length_ang": 2.444, "bond_order": 0.13, "charge": -0.62, "hydrogen_bonds_accepted": 2, "angle_from_the_leaving_atom": 80}]}, {"point": "intermediate 1", "what": "an adduct", "molecules": "Si₄H₁₂N₃F₂⁻ + C₂H₄O₂ + H₃O⁺ + 2 H₂O", "free_energy_at_25_C_kJ_per_mol": {"ωB97M-V": 21.2, "PBE0-D3(BJ)": 24.8, "r²SCAN-D4": 12.8, "LC-ωPBE-D3(BJ)": 24.9, "ωB97M-V in C-PCM": 34.7}, "energy_without_thermal_terms_by_ωB97M-V_kJ_per_mol": -56.7, "centre": "Si2", "centre's_charge": 1.82, "centre's_neighbours": [{"atoms": "Si2–N7", "group": "NH(Si), which leaves", "length_ang": 1.733, "bond_order": 0.75, "charge": -1.18, "hydrogen_bonds_accepted": 0}, {"atoms": "Si2–F1", "group": "F", "length_ang": 1.756, "bond_order": 0.42, "charge": -0.62, "hydrogen_bonds_accepted": 0, "angle_from_the_leaving_atom": 89}, {"atoms": "Si2–N3", "group": "NH(Si)", "length_ang": 1.789, "bond_order": 0.64, "charge": -1.13, "hydrogen_bonds_accepted": 1, "angle_from_the_leaving_atom": 117}, {"atoms": "Si2–N5", "group": "NH(Si)", "length_ang": 1.735, "bond_order": 0.76, "charge": -1.18, "hydrogen_bonds_accepted": 0, "angle_from_the_leaving_atom": 123}, {"atoms": "Si2–F9", "group": "F", "length_ang": 1.764, "bond_order": 0.44, "charge": -0.62, "hydrogen_bonds_accepted": 1, "angle_from_the_leaving_atom": 91}]}, {"point": "saddle 2", "what": "Between the two ends of its descents, H29 moves from O15 to N3.", "unstable_mode_per_cm": "393i", "that_mode_mostly_changes": ["N3–H29", "O15–H29"], "free_energy_at_25_C_kJ_per_mol": {"ωB97M-V": 17.7, "PBE0-D3(BJ)": 20.5, "r²SCAN-D4": 8.1, "LC-ωPBE-D3(BJ)": 20.5, "ωB97M-V in C-PCM": 29.9}, "energy_without_thermal_terms_by_ωB97M-V_kJ_per_mol": -56.3, "note": "By ωB97M-V, with the thermal terms, it lies under a neighbouring minimum, and so is no barrier from that side.", "centre": "Si2", "centre's_charge": 1.82, "centre's_neighbours": [{"atoms": "Si2–N7", "group": "NH(Si), which leaves", "length_ang": 1.731, "bond_order": 0.76, "charge": -1.18, "hydrogen_bonds_accepted": 0}, {"atoms": "Si2–F1", "group": "F", "length_ang": 1.754, "bond_order": 0.42, "charge": -0.62, "hydrogen_bonds_accepted": 0, "angle_from_the_leaving_atom": 90}, {"atoms": "Si2–N3", "group": "NH(Si)", "length_ang": 1.801, "bond_order": 0.62, "charge": -1.1, "hydrogen_bonds_accepted": 1, "angle_from_the_leaving_atom": 117}, {"atoms": "Si2–N5", "group": "NH(Si)", "length_ang": 1.732, "bond_order": 0.76, "charge": -1.18, "hydrogen_bonds_accepted": 0, "angle_from_the_leaving_atom": 124}, {"atoms": "Si2–F9", "group": "F", "length_ang": 1.76, "bond_order": 0.44, "charge": -0.62, "hydrogen_bonds_accepted": 1, "angle_from_the_leaving_atom": 91}], "other_changing_bonds": [{"atoms": "N3–H29", "length_ang": 1.432, "bond_order": 0.31}, {"atoms": "O15–H29", "length_ang": 1.122, "bond_order": 0.52}]}, {"point": "intermediate 2", "what": "an adduct", "molecules": "Si₄H₁₃N₃F₂ + C₂H₄O₂ + 3 H₂O", "free_energy_at_25_C_kJ_per_mol": {"ωB97M-V": -13.7, "PBE0-D3(BJ)": -6.6, "r²SCAN-D4": -14.3, "LC-ωPBE-D3(BJ)": -9.9, "ωB97M-V in C-PCM": -7.3}, "energy_without_thermal_terms_by_ωB97M-V_kJ_per_mol": -90.6, "note": "It's the same molecule as intermediate 3, but for its conformer and any protons away from the centre, with a like group named as the one that leaves. So no saddle need be crossed between them.", "centre": "Si2", "centre's_charge": 1.83, "centre's_neighbours": [{"atoms": "Si2–N7", "group": "NH(Si), which leaves", "length_ang": 1.737, "bond_order": 0.76, "charge": -1.16, "hydrogen_bonds_accepted": 1}, {"atoms": "Si2–F1", "group": "F", "length_ang": 1.728, "bond_order": 0.45, "charge": -0.63, "hydrogen_bonds_accepted": 0, "angle_from_the_leaving_atom": 90}, {"atoms": "Si2–N3", "group": "NH₂(Si)", "length_ang": 1.862, "bond_order": 0.53, "charge": -0.95, "hydrogen_bonds_accepted": 0, "angle_from_the_leaving_atom": 115}, {"atoms": "Si2–N5", "group": "NH(Si)", "length_ang": 1.722, "bond_order": 0.79, "charge": -1.17, "hydrogen_bonds_accepted": 0, "angle_from_the_leaving_atom": 130}, {"atoms": "Si2–F9", "group": "F", "length_ang": 1.731, "bond_order": 0.47, "charge": -0.62, "hydrogen_bonds_accepted": 1, "angle_from_the_leaving_atom": 92}]}, {"point": "intermediate 3", "what": "an adduct", "molecules": "Si₄H₁₃N₃F₂ + C₂H₄O₂ + 3 H₂O", "free_energy_at_25_C_kJ_per_mol": {"ωB97M-V": -16.6, "PBE0-D3(BJ)": -5.3, "r²SCAN-D4": -13.6, "LC-ωPBE-D3(BJ)": -11.2, "ωB97M-V in C-PCM": -0.9}, "energy_without_thermal_terms_by_ωB97M-V_kJ_per_mol": -92.1, "note": "It's the same molecule as intermediate 2, but for its conformer and any protons away from the centre, with a like group named as the one that leaves. So no saddle need be crossed between them.", "centre": "Si2", "centre's_charge": 1.83, "centre's_neighbours": [{"atoms": "Si2–N7", "group": "NH₂(Si), which leaves", "length_ang": 1.867, "bond_order": 0.51, "charge": -0.94, "hydrogen_bonds_accepted": 0}, {"atoms": "Si2–F1", "group": "F", "length_ang": 1.749, "bond_order": 0.43, "charge": -0.61, "hydrogen_bonds_accepted": 1, "angle_from_the_leaving_atom": 88}, {"atoms": "Si2–N3", "group": "NH(Si)", "length_ang": 1.717, "bond_order": 0.8, "charge": -1.17, "hydrogen_bonds_accepted": 0, "angle_from_the_leaving_atom": 115}, {"atoms": "Si2–N5", "group": "NH(Si)", "length_ang": 1.722, "bond_order": 0.78, "charge": -1.17, "hydrogen_bonds_accepted": 0, "angle_from_the_leaving_atom": 114}, {"atoms": "Si2–F9", "group": "F", "length_ang": 1.73, "bond_order": 0.47, "charge": -0.62, "hydrogen_bonds_accepted": 1, "angle_from_the_leaving_atom": 88}]}, {"point": "saddle 3", "what": "Between the two ends of its descents, Si2–N7 breaks.", "unstable_mode_per_cm": "39i", "that_mode_mostly_changes": ["Si2–N7"], "free_energy_at_25_C_kJ_per_mol": {"ωB97M-V": 1.2, "PBE0-D3(BJ)": 8.2, "r²SCAN-D4": 2.4, "LC-ωPBE-D3(BJ)": 7.8, "ωB97M-V in C-PCM": 13.7}, "energy_without_thermal_terms_by_ωB97M-V_kJ_per_mol": -57.8, "centre": "Si2", "centre's_charge": 1.95, "centre's_neighbours": [{"atoms": "Si2–N7", "group": "NH₂(Si), which leaves", "length_ang": 3.326, "bond_order": 0, "charge": -1.03, "hydrogen_bonds_accepted": 1}, {"atoms": "Si2–F1", "group": "F", "length_ang": 1.611, "bond_order": 0.63, "charge": -0.57, "hydrogen_bonds_accepted": 0, "angle_from_the_leaving_atom": 173}, {"atoms": "Si2–N3", "group": "NH(Si)", "length_ang": 1.701, "bond_order": 0.79, "charge": -1.19, "hydrogen_bonds_accepted": 1, "angle_from_the_leaving_atom": 67}, {"atoms": "Si2–N5", "group": "NH(Si)", "length_ang": 1.685, "bond_order": 0.82, "charge": -1.2, "hydrogen_bonds_accepted": 0, "angle_from_the_leaving_atom": 80}, {"atoms": "Si2–F9", "group": "F", "length_ang": 1.612, "bond_order": 0.63, "charge": -0.57, "hydrogen_bonds_accepted": 0, "angle_from_the_leaving_atom": 76}]}, {"point": "the products' complex", "molecules": "Si₃H₁₀N₂OF₂ + C₂H₄O₂ + SiH₅N + 2 H₂O", "free_energy_at_25_C_kJ_per_mol": {"ωB97M-V": -36.3, "PBE0-D3(BJ)": -29.4, "r²SCAN-D4": -40.5, "LC-ωPBE-D3(BJ)": -32.6, "ωB97M-V in C-PCM": -30.9}, "energy_without_thermal_terms_by_ωB97M-V_kJ_per_mol": -108.5, "centre": "Si2", "centre's_charge": 1.89, "centre's_neighbours": [{"atoms": "Si2–N7", "group": "NH₂(Si), which leaves", "length_ang": 3.891, "bond_order": 0, "charge": -1.01, "hydrogen_bonds_accepted": 1}, {"atoms": "Si2–F1", "group": "F", "length_ang": 1.704, "bond_order": 0.51, "charge": -0.63, "hydrogen_bonds_accepted": 0}, {"atoms": "Si2–N3", "group": "NH(Si)", "length_ang": 1.734, "bond_order": 0.75, "charge": -1.17, "hydrogen_bonds_accepted": 1}, {"atoms": "Si2–N5", "group": "NH₂(Si)", "length_ang": 1.961, "bond_order": 0.45, "charge": -0.95, "hydrogen_bonds_accepted": 0}, {"atoms": "Si2–F9", "group": "F", "length_ang": 1.643, "bond_order": 0.59, "charge": -0.6, "hydrogen_bonds_accepted": 0}, {"atoms": "Si2–O16", "group": "OH", "length_ang": 1.665, "bond_order": 0.7, "charge": -0.88, "hydrogen_bonds_accepted": 1}], "imaginary_modes_counted_as_real_per_cm": ["15i"]}], "barrier": {"at_25_C_kJ_per_mol": {"ωB97M-V": 45.7, "PBE0-D3(BJ)": 47.9, "r²SCAN-D4": 37.0, "LC-ωPBE-D3(BJ)": 49.2, "ωB97M-V in C-PCM": 58.7}, "range_over_the_methods_kJ_per_mol": 21.7, "that_range_as_percent_of_ωB97M-V's_barrier": 47, "by_ωB97M-V_it_runs": "from the separate reactants to saddle 1", "its_parts_by_ωB97M-V_kJ_per_mol": {"energy_in_a_vacuum": -26.1, "the_continuum": 3.8, "zero_point_energy": 8.6, "thermal_enthalpy": -1.1, "minus_T_times_entropy": 60.6}, "the_same_rise_by_the_structures'_B3LYP-D4_kJ_per_mol": 50.3}, "rates": [{"celsius": 25, "barrier_by_ωB97M-V_kJ_per_mol": 45.7, "log10_of_the_rate_per_second_with_1_mol_per_L_of_etchant_with_its_parts_together": {"ωB97M-V": 4.8, "PBE0-D3(BJ)": 4.4, "r²SCAN-D4": 6.3, "LC-ωPBE-D3(BJ)": 4.2, "ωB97M-V in C-PCM": 2.5}}, {"celsius": 80, "barrier_by_ωB97M-V_kJ_per_mol": 57.3, "log10_of_the_rate_per_second_with_1_mol_per_L_of_etchant_with_its_parts_together": {"ωB97M-V": 4.4, "PBE0-D3(BJ)": 4.1, "r²SCAN-D4": 5.7, "LC-ωPBE-D3(BJ)": 3.9, "ωB97M-V in C-PCM": 2.5}}], "another_path": {"mechanism": "associative: the centre takes a new group, and the bond breaks afterwards", "points": ["the reactants' complex", {"point": "saddle 4", "what": "Between the two ends of its descents, Si2–F9 forms.", "unstable_mode_per_cm": "52i", "that_mode_mostly_changes": ["Si2–F9"], "free_energy_at_25_C_kJ_per_mol": {"ωB97M-V": 46.5, "PBE0-D3(BJ)": 48.9, "r²SCAN-D4": 41.5, "LC-ωPBE-D3(BJ)": 49.2, "ωB97M-V in C-PCM": 54.3}, "energy_without_thermal_terms_by_ωB97M-V_kJ_per_mol": -16.2, "centre": "Si2", "centre's_charge": 1.87, "centre's_neighbours": [{"atoms": "Si2–N7", "group": "NH₂(Si), which leaves", "length_ang": 1.821, "bond_order": 0.56, "charge": -0.98, "hydrogen_bonds_accepted": 0}, {"atoms": "Si2–F1", "group": "F", "length_ang": 1.619, "bond_order": 0.62, "charge": -0.57, "hydrogen_bonds_accepted": 0, "angle_from_the_leaving_atom": 101}, {"atoms": "Si2–N3", "group": "NH(Si)", "length_ang": 1.679, "bond_order": 0.85, "charge": -1.19, "hydrogen_bonds_accepted": 0, "angle_from_the_leaving_atom": 110}, {"atoms": "Si2–N5", "group": "NH(Si)", "length_ang": 1.687, "bond_order": 0.83, "charge": -1.2, "hydrogen_bonds_accepted": 0, "angle_from_the_leaving_atom": 109}, {"atoms": "Si2–F9", "group": "F", "length_ang": 2.764, "bond_order": 0.06, "charge": -0.68, "hydrogen_bonds_accepted": 3, "angle_from_the_leaving_atom": 68}]}, "intermediate 3", "saddle 3", "the products' complex"], "barrier_at_25_C_kJ_per_mol": {"ωB97M-V": 46.5, "PBE0-D3(BJ)": 48.9, "r²SCAN-D4": 41.5, "LC-ωPBE-D3(BJ)": 49.2, "ωB97M-V in C-PCM": 54.3}}, "net_reaction": {"about": "That bond's reaction with the neutral reagent, between separate molecules in the continuum with no explicit water, each at 1 mol/L but for water, which is pure. Against eight measured equilibria, ωB97M-V's net reactions are 28 kJ/mol (109%) too favourable for the four in which HF replaces a borate's OH, and 6 (47%) off on average for the rest. Against the NBS tables (Wagman et al., J. Phys. Chem. Ref. Data 11, Suppl. 2, 1982), ωB97M-V in SMD hydrates a lone HF 14 kJ/mol (43%) too weakly, and a water 4 kJ/mol (16%) too strongly, which by itself makes the side with HF too high.", "smiles": "F + F[Si](N[SiH3])(N[SiH3])N[SiH3] >> F[Si](F)(N[SiH3])N[SiH3] + N[SiH3]", "free_energy_at_25_C_kJ_per_mol": {"ωB97M-V": -67.5, "PBE0-D3(BJ)": -61.6, "r²SCAN-D4": -72.6, "LC-ωPBE-D3(BJ)": -59.2, "CCSD(T)": -67.9, "ωB97M-V in C-PCM": -68.1}, "energy_without_thermal_terms_by_ωB97M-V_kJ_per_mol": -60.4}, "other_saddles_or_held_points": {"about": "These are the structures' own B3LYP-D4 energies, with no thermal terms, above the reactants' complex. None is on the paths above.", "list": [{"between": ["an adduct", "an adduct"], "is_a_saddle": true, "energy_kJ_per_mol": -18.2, "changing_bonds_ang": ["N–H 1.40", "O–H 1.15"]}, {"between": ["the products' complex", "an adduct"], "is_a_saddle": true, "energy_kJ_per_mol": -12.2, "changing_bonds_ang": ["Si–N 3.09"]}, {"between": ["intermediate 3", "an adduct"], "is_a_saddle": true, "energy_kJ_per_mol": -10.0, "changing_bonds_ang": ["N–H 1.28", "O–H 1.25"]}, {"between": ["an adduct", "an adduct"], "is_a_saddle": true, "energy_kJ_per_mol": 3.6, "changing_bonds_ang": ["Si–O 2.69"]}, {"between": ["an adduct", "an adduct"], "is_a_saddle": true, "energy_kJ_per_mol": 6.4, "changing_bonds_ang": ["O–H 2.02"]}, {"between": ["an adduct", "an adduct"], "is_a_saddle": true, "energy_kJ_per_mol": 11.0, "changing_bonds_ang": ["Si–O 2.71"]}, {"between": ["an adduct", "an adduct"], "is_a_saddle": true, "energy_kJ_per_mol": 14.3, "changing_bonds_ang": ["N–H 1.35", "F–H 1.36", "O–H 1.18", "O–H 1.06"]}, {"between": ["an adduct", "an adduct"], "is_a_saddle": true, "energy_kJ_per_mol": 17.4, "changing_bonds_ang": ["Si–F 2.81", "F–H 1.08", "O–H 1.27"]}, {"between": ["an adduct", "an adduct"], "is_a_saddle": true, "energy_kJ_per_mol": 18.0, "changing_bonds_ang": ["N–H 1.34", "O–H 1.18"]}, {"between": ["an adduct", "an adduct"], "is_a_saddle": true, "energy_kJ_per_mol": 20.7, "changing_bonds_ang": ["Si–F 2.63"]}, {"between": ["the reactants' complex", "an adduct"], "is_a_saddle": true, "energy_kJ_per_mol": 30.4, "changing_bonds_ang": ["Si–O 2.65"]}]}, "starts_in_the_search": 8267, "series": ["SiF–NHSiH₃, with F or NHSiH₃ on the centre, in which what changes is the number of NHSiH₃ groups on the centre", "Si(NHSiH₃)₂F–NHSiH₃ with each etchant"], "structures_ang": {"the separate cluster": ["F 2.335 0.497 1.567", "Si 1.005 0.212 0.675", "N 0.763 -1.472 0.594", "Si -0.725 -2.318 0.884", "N 1.253 0.856 -0.883", "Si 0.947 0.055 -2.392", "N -0.323 0.971 1.425", "Si -1.495 1.994 0.653", "H 1.566 -2.056 0.354", "H -1.124 -2.294 2.315", "H -0.524 -3.727 0.468", "H -1.836 -1.725 0.099", "H 1.613 1.810 -0.951", "H 1.922 -1.033 -2.667", "H 1.054 1.072 -3.465", "H -0.410 -0.544 -2.410", "H -0.460 0.817 2.426", "H -0.924 3.302 0.241", "H -2.584 2.236 1.629", "H -2.053 1.347 -0.560"], "the reactants' complex": ["F -1.933 2.358 1.138", "Si -0.858 1.187 0.775", "N -1.774 -0.156 0.282", "Si -3.340 -0.273 -0.447", "N 0.097 0.778 2.123", "Si 1.659 1.352 2.623", "N 0.104 1.939 -0.438", "Si 0.518 3.628 -0.557", "F 1.844 -0.209 -1.319", "C 1.503 -2.892 2.564", "C 1.218 -2.304 1.213", "O 2.188 -1.560 0.737", "O 0.151 -2.488 0.620", "O -0.768 -2.889 -1.931", "O -1.284 1.251 -2.896", "O 0.283 -0.815 -3.046", "H -1.274 -1.044 0.401", "H -3.295 -1.018 -1.729", "H -4.298 -0.984 0.442", "H -3.846 1.097 -0.691", "H -0.353 0.155 2.797", "H 2.281 0.324 3.490", "H 1.583 2.619 3.399", "H 2.506 1.602 1.435", "H 0.841 1.303 -0.782", "H 1.622 3.753 -1.537", "H 0.957 4.199 0.744", "H -0.653 4.411 -1.022", "H -0.887 1.608 -2.065", "H 1.345 -2.104 3.319", "H 0.823 -3.727 2.772", "H 2.551 -3.214 2.636", "H 1.960 -1.064 -0.134", "H -0.404 -3.722 -2.268", "H -0.390 -2.780 -1.027", "H -1.104 1.920 -3.575", "H -0.382 -0.047 -3.067", "H -0.189 -1.642 -2.681", "H 1.000 -0.551 -2.299"], "saddle 1": ["F -1.568 2.227 1.035", "Si -0.311 1.302 0.473", "N -1.165 -0.080 -0.050", "Si -2.837 -0.203 -0.448", "N 0.628 1.161 1.896", "Si 0.169 1.569 3.511", "N 0.261 2.399 -0.744", "Si -0.049 4.115 -0.727", "F 1.581 0.030 -0.409", "C 1.389 -3.960 2.123", "C 1.110 -2.886 1.114", "O 2.042 -1.959 1.048", "O 0.091 -2.859 0.419", "O -0.206 -2.786 -2.324", "O -0.560 1.371 -3.278", "O 1.039 -0.577 -2.718", "H -0.648 -0.962 -0.043", "H -3.052 -1.478 -1.176", "H -3.741 -0.198 0.735", "H -3.251 0.931 -1.315", "H 1.556 0.758 1.783", "H 0.019 3.034 3.719", "H 1.232 1.074 4.420", "H -1.124 0.943 3.892", "H 1.195 2.157 -1.082", "H 0.823 4.731 -1.757", "H 0.241 4.753 0.584", "H -1.467 4.383 -1.064", "H -1.500 1.137 -3.338", "H 1.320 -3.523 3.132", "H 0.665 -4.778 2.027", "H 2.415 -4.337 1.998", "H 1.808 -1.197 0.411", "H 0.226 -3.565 -2.707", "H -0.096 -2.874 -1.350", "H -0.447 1.794 -2.388", "H 0.370 0.132 -3.023", "H 0.541 -1.469 -2.637", "H 1.302 -0.315 -1.743"], "intermediate 1": ["F -1.286 1.180 2.031", "Si -0.280 -0.211 1.659", "N -1.669 -0.945 0.803", "Si -3.321 -0.469 1.145", "N -0.079 -0.510 3.356", "Si -0.630 0.466 4.663", "N 0.771 0.815 0.738", "Si 0.579 2.501 0.450", "F 0.690 -1.630 1.263", "C 2.456 2.099 -3.400", "C 1.723 0.966 -2.748", "O 2.512 0.036 -2.255", "O 0.493 0.911 -2.697", "O -0.654 -3.010 -2.452", "O -1.376 -0.637 -1.774", "O 1.595 -2.176 -1.168", "H -1.574 -1.963 0.757", "H -4.195 -1.506 0.535", "H -3.640 -0.401 2.591", "H -3.634 0.831 0.509", "H 0.488 -1.317 3.608", "H -0.112 1.860 4.628", "H -0.132 -0.161 5.918", "H -2.110 0.555 4.769", "H 1.566 0.373 0.283", "H 1.715 2.931 -0.410", "H 0.627 3.327 1.686", "H -0.677 2.855 -0.262", "H -1.453 -0.697 -0.713", "H 2.883 1.736 -4.350", "H 1.774 2.932 -3.602", "H 3.291 2.426 -2.765", "H 2.035 -0.757 -1.848", "H 0.247 -2.876 -2.066", "H -0.518 -3.134 -3.404", "H -0.590 -0.063 -2.043", "H -1.168 -1.583 -2.104", "H 2.372 -2.749 -1.082", "H 1.280 -2.008 -0.246"], "saddle 2": ["F -1.284 1.182 2.017", "Si -0.268 -0.199 1.653", "N -1.655 -0.941 0.776", "Si -3.315 -0.475 1.144", "N -0.091 -0.512 3.348", "Si -0.650 0.458 4.658", "N 0.779 0.828 0.735", "Si 0.584 2.514 0.443", "F 0.702 -1.615 1.257", "C 2.468 2.102 -3.406", "C 1.736 0.969 -2.752", "O 2.527 0.038 -2.260", "O 0.507 0.912 -2.697", "O -0.672 -3.030 -2.443", "O -1.391 -0.629 -1.741", "O 1.593 -2.174 -1.182", "H -1.557 -1.961 0.763", "H -4.185 -1.513 0.533", "H -3.602 -0.427 2.595", "H -3.629 0.827 0.518", "H 0.473 -1.320 3.601", "H -0.129 1.851 4.631", "H -0.160 -0.178 5.912", "H -2.130 0.548 4.753", "H 1.578 0.389 0.284", "H 1.720 2.945 -0.415", "H 0.626 3.341 1.678", "H -0.672 2.861 -0.272", "H -1.466 -0.711 -0.624", "H 2.898 1.738 -4.353", "H 1.784 2.933 -3.611", "H 3.301 2.433 -2.769", "H 2.048 -0.754 -1.855", "H 0.231 -2.878 -2.070", "H -0.543 -3.162 -3.395", "H -0.607 -0.065 -2.014", "H -1.195 -1.564 -2.082", "H 2.365 -2.755 -1.099", "H 1.283 -2.006 -0.259"], "intermediate 2": ["F 1.188 1.094 -0.765", "Si 0.167 1.325 0.610", "N -1.148 0.365 -0.294", "Si -2.289 1.341 -1.306", "N 0.156 3.022 0.322", "Si 1.072 3.901 -0.855", "N 1.252 0.372 1.575", "Si 2.916 0.048 1.171", "F -0.942 1.494 1.928", "C 1.137 -3.081 -3.467", "C 0.577 -2.502 -2.200", "O 0.951 -3.145 -1.113", "O -0.159 -1.516 -2.177", "O 0.140 -2.340 1.201", "O -2.489 -1.556 1.430", "O -2.250 -0.093 3.714", "H -1.710 -0.208 0.368", "H -1.495 2.011 -2.350", "H -3.247 0.380 -1.892", "H -2.970 2.296 -0.413", "H -0.394 3.585 0.968", "H 2.539 3.719 -0.712", "H 0.711 3.556 -2.253", "H 0.766 5.341 -0.646", "H 1.049 0.372 2.575", "H 3.031 -0.952 0.084", "H 3.677 1.260 0.777", "H 3.546 -0.516 2.393", "H -1.702 0.527 3.189", "H 0.746 -2.548 -4.342", "H 0.885 -4.151 -3.530", "H 2.235 -3.003 -3.442", "H 0.572 -2.753 -0.247", "H -0.835 -2.208 1.272", "H 0.515 -1.446 1.371", "H -2.538 -1.137 2.325", "H -0.694 -0.340 -0.916", "H -1.639 -0.491 4.353", "H -3.327 -2.022 1.292"], "intermediate 3": ["F -0.302 1.803 0.188", "Si 0.596 0.689 1.194", "N -0.878 0.001 1.745", "Si -2.487 0.491 1.340", "N 1.508 2.014 1.808", "Si 1.232 3.704 1.553", "N 1.283 -0.056 -0.373", "Si 2.776 0.718 -1.047", "F 1.552 -0.445 2.084", "C -3.027 -1.345 -2.574", "C -1.637 -1.495 -2.034", "O -0.695 -0.782 -2.385", "O -1.494 -2.480 -1.170", "O -0.803 2.026 -2.552", "O 0.939 -2.922 -0.283", "O 0.939 -3.084 2.417", "H -0.802 -0.773 2.402", "H -2.786 0.386 -0.108", "H -2.797 1.882 1.761", "H -3.409 -0.422 2.068", "H 2.231 1.781 2.486", "H -0.129 4.141 1.960", "H 1.437 4.125 0.145", "H 2.217 4.430 2.397", "H 0.548 -0.076 -1.105", "H 2.456 2.126 -1.336", "H 3.108 -0.025 -2.280", "H 3.835 0.574 -0.031", "H -0.537 -2.602 -0.863", "H -3.775 -1.573 -1.802", "H -3.153 -2.073 -3.393", "H -3.173 -0.335 -2.973", "H 1.458 -1.069 -0.220", "H -0.629 2.103 -1.595", "H -0.851 1.057 -2.680", "H 0.956 -3.136 0.686", "H 1.423 -3.630 -0.733", "H 1.658 -3.581 2.837", "H 1.213 -2.144 2.463"], "saddle 3": ["F -1.535 -2.532 1.642", "Si -0.793 -1.166 1.220", "N -1.874 0.113 1.520", "Si -3.171 0.263 2.684", "N -0.284 -1.378 -0.372", "Si -0.439 -2.757 -1.426", "N 0.556 1.818 0.640", "Si 1.113 2.499 2.130", "F 0.455 -1.095 2.238", "C 3.617 -0.920 0.611", "C 3.045 -0.881 -0.776", "O 2.590 0.315 -1.126", "O 2.969 -1.855 -1.516", "O -3.126 0.439 -1.161", "O -1.072 1.741 -2.445", "O 1.147 0.440 -3.282", "H -1.401 1.000 1.299", "H -2.676 0.494 4.065", "H -4.011 1.415 2.281", "H -3.962 -0.988 2.660", "H 0.133 -0.558 -0.815", "H -1.831 -3.270 -1.400", "H -0.101 -2.311 -2.796", "H 0.458 -3.871 -1.030", "H 0.010 2.416 0.018", "H 1.882 3.770 1.998", "H -0.062 2.783 2.994", "H 1.988 1.498 2.784", "H -3.287 -0.440 -1.537", "H 4.233 -1.817 0.749", "H 4.198 -0.011 0.821", "H 2.774 -0.950 1.320", "H 2.079 0.293 -2.006", "H 0.898 -0.430 -3.631", "H -2.774 0.263 -0.262", "H 1.258 1.326 0.081", "H -1.810 1.247 -2.010", "H -1.489 2.233 -3.168", "H 0.295 0.864 -2.995"], "the products' complex": ["F -2.426 -2.177 0.074", "Si -1.560 -0.811 -0.462", "N -0.422 -1.842 -1.267", "Si -0.718 -3.504 -1.706", "N -0.661 0.803 -1.118", "Si -0.521 1.164 -2.868", "N 1.974 0.681 0.189", "Si 3.292 0.140 -0.807", "F -2.912 -0.253 -1.211", "C -0.586 4.357 2.313", "C -0.966 3.096 1.593", "O -0.588 1.994 2.217", "O -1.562 3.075 0.517", "O 1.343 -2.344 1.175", "O -0.745 -2.090 2.959", "O -1.309 -0.241 1.082", "H 0.850 -2.220 0.337", "H -2.016 -3.696 -2.398", "H -0.672 -4.410 -0.534", "H 0.373 -3.889 -2.637", "H 0.302 0.797 -0.695", "H -0.055 2.561 -3.012", "H 0.481 0.228 -3.420", "H -1.834 0.979 -3.513", "H 0.336 -1.415 -1.797", "H 2.850 -1.064 -1.552", "H 4.536 -0.209 -0.067", "H 3.604 1.234 -1.759", "H 0.042 -2.328 2.413", "H -0.970 4.327 3.344", "H 0.513 4.415 2.374", "H -0.976 5.235 1.787", "H -1.124 1.601 -0.642", "H 1.679 0.027 0.918", "H -1.293 -0.923 1.803", "H 2.073 1.608 0.605", "H 1.830 -3.174 1.060", "H -0.872 1.159 1.718", "H -1.290 -2.891 2.984"], "saddle 4": ["F -1.410 2.692 0.977", "Si -0.512 1.356 0.813", "N -1.493 0.212 0.070", "Si -3.036 0.354 -0.715", "N 0.190 1.094 2.324", "Si -0.095 1.857 3.860", "N 0.763 1.934 -0.351", "Si 1.542 3.565 -0.139", "F 1.455 -0.548 0.426", "C -0.633 -4.732 0.542", "C -0.282 -3.304 0.240", "O 0.747 -2.847 0.917", "O -0.904 -2.615 -0.574", "O 0.151 -1.207 -2.844", "O -0.316 1.479 -2.847", "O 2.712 -0.953 -1.846", "H -1.088 -0.729 -0.020", "H -3.013 -0.402 -1.989", "H -4.133 -0.195 0.124", "H -3.319 1.783 -0.979", "H 0.924 0.382 2.300", "H 0.669 3.122 4.016", "H 0.328 0.916 4.923", "H -1.537 2.172 3.997", "H 1.470 1.174 -0.289", "H 2.735 3.570 -1.007", "H 1.888 3.696 1.288", "H 0.538 4.557 -0.564", "H 0.203 1.833 -3.585", "H -0.789 -4.854 1.625", "H -1.532 -5.035 -0.007", "H 0.213 -5.378 0.259", "H 0.994 -1.865 0.682", "H -0.275 -1.642 -2.078", "H 1.105 -1.179 -2.591", "H 0.376 1.840 -1.338", "H -0.191 0.493 -2.889", "H 3.238 -1.765 -1.789", "H 2.319 -0.830 -0.943"]}, "run_times": ["search by a learned potential (OrbMol-v2) plus a model of solvation (39 atoms): 2,218 s on 32 vCPUs (AMD EPYC).", "convergence of saddles, with the descents to their ends, by B3LYP-D4 in C-PCM water, in PySCF, 17 runs (39 atoms): 830 to 6,438 s each on 16 vCPUs (AMD EPYC, Intel Xeon).", "relaxation of the lowest candidates by B3LYP-D4 in C-PCM water, in PySCF, 6 runs (39 atoms): 95 to 1,301 s each on 16 vCPUs (AMD EPYC).", "vibrations by B3LYP-D4 in C-PCM water, in PySCF, 18 runs (39 atoms): 739 to 1,437 s each on 32 vCPUs (AMD EPYC, Intel Xeon).", "def2-TZVPD single points in PySCF, in four functionals in SMD water, and in ωB97M-V also in C-PCM and a vacuum, 11 runs (39 atoms): 1,296 to 1,886 s each on 8 vCPUs (AMD EPYC).", "search by a learned potential (OrbMol-v2) plus a model of solvation, 3 runs (15 to 20 atoms): 138 to 799 s each on 16 vCPUs (AMD EPYC, Intel Xeon).", "relaxation of the lowest candidates by B3LYP-D4 in C-PCM water, in PySCF (20 atoms): 279 s on 8 vCPUs (AMD EPYC).", "vibrations by B3LYP-D4 in C-PCM water, in PySCF, 3 runs (15 to 20 atoms): 170 to 279 s each on 16 vCPUs (AMD EPYC).", "relaxation of the lowest candidates by B3LYP-D4 in C-PCM water, in PySCF, 4 runs (2 to 19 atoms): 12 to 218 s each on 4 vCPUs (AMD EPYC, Intel Xeon).", "search by a learned potential (OrbMol-v2) plus a model of solvation, 2 runs (2 to 7 atoms): 11 to 22 s each on 4 vCPUs (AMD EPYC).", "vibrations by B3LYP-D4 in C-PCM water, in PySCF, 2 runs (2 to 7 atoms): 7 to 32 s each on 4 vCPUs (AMD EPYC).", "def2-TZVPD single points in PySCF, in four functionals in SMD water, and in ωB97M-V also in C-PCM and a vacuum, 5 runs (2 to 20 atoms): 11 to 386 s each on 4 vCPUs (AMD EPYC)."]}